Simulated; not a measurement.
{"formula": "MgCdZn2Te4", "space_group": "I-42m", "property": "point defect", "of": {"defect": "Al on Zn's site"}, "method": {"name": "HSE06 supercell at one k-point, with the atoms held where r²SCAN+rVV10 left them after a search in PBEsol, and corrected for its size", "program": "VASP 6.6.1, with our DFT code for the band gap and the permittivities, and pydefect 0.10.1 for the correction"}, "notes": ["Charges from +1 to −1 were calculated, in a supercell of 48 atoms whose images lie 11.7 Å apart. There, at one mean-value k-point, away from Γ, VASP relaxed eleven defect structures with PBEsol, and then, with r²SCAN+rVV10, the best at each charge that the defect held. A relaxation stops, often at its first step in the second functional, once it is predicted to gain under 4 meV more in the first or 8 meV in the second, and that gain is counted. One that runs out of steps may have up to 50 meV left. The size correction (after Kumagai and Oba) uses a static permittivity of 9.5 to 9.6 by axis.", "Only the nearest neighbours are listed, so longer bonds may be left out.", "A shallow level's depth isn't the hybrid's own, since the model takes its mass and permittivity from the study in r²SCAN.", "The remaining notes are on the crystal's structure and ground state.", "The gap in r²SCAN+rVV10 is typically 20 to 30% too narrow, by our tests.", "With spin–orbit coupling a gap in r²SCAN+rVV10 is usually too narrow, so it needn't be nearer the real one than the gap without."], "values": {"host_band_gap_eV": 2.24, "stable_charges": [1, 0], "transition_levels": [{"charges": "+1/0", "above_valence_band_eV": 2.22, "below_conduction_band_eV": 0.02, "kind": "shallow donor"}]}, "structure": {"cell": {"a": 6.249, "c": 12.684}, "sites": [["Mg", "2a", 0, 0, 0], ["Cd", "2b", 0, 0, 0.5], ["Zn", "4d", 0, 0.5, 0.25], ["Te", "8i", 0.2469, 0.2469, 0.134]], "relaxed_in": "r²SCAN+rVV10", "starting_structure": "a calculated one from the Alexandria database"}, "ground_state": {"method": "r²SCAN+rVV10", "program": "our DFT code", "energy_above_hull_meV_per_atom": 17, "magnetic_order": "none"}, "notes_on_the_results": {"notes": ["VASP then ran HSE06 on three of the defect's structures and on the perfect cell, with the atoms held. Those are the states that were stable in r²SCAN or might become so, and the hybrid hasn't tested any other charge. The valence-band top is the perfect cell's highest level, moved by r²SCAN's step from its k-point to the true top, and the gap of 2.2 eV is HSE06's by our DFT code. These values leave out spin–orbit coupling, which narrows the ground state's gap by 0.27 eV.", "As the Fermi level rises through the gap, the defect's charge goes from +1 to 0. (+1/0) is shallow: no deeper state of its electron was found, and a hydrogen-like model with a calculated band mass of 0.15 free-electron masses binds it by roughly 0.022 eV. No negative state was found to be stable in the gap (though the crossing (+1/−1) lies only 0.07 eV inside the conduction band).", "Counting from the valence-band top, the study from r²SCAN+rVV10's energies, in the same gap, has (+1/0) shallow, about 0.022 eV from the conduction-band bottom by a hydrogen-like model.", "At a charge of +1, it has 4 Te at 2.66 Å, where Zn had 4 Te at 2.65 Å."], "on_the_method": {"known_error": "Twenty donors' levels were 0.13 eV from measured ones on average, but the eight deeper than 0.1 eV were 0.3 off and the worst 1.2."}}, "run_times": {"this_property": ["Our DFT code, r²SCAN single point, 2 runs (8 atoms): 4 s (36 k-points) and 11 s (147 k-points) on 4 vCPUs.", "Our DFT code, r²SCAN single point with band energies, 2 runs (8 atoms, 36 k-points): 6 s (bands at 17 k-points) and 15 s (bands at 39 k-points) on 4 vCPUs (AMD EPYC).", "Our DFT code, HSE06 single point with band energies (8 atoms, 75 k-points, bands at 3 k-points): 95 s on 16 vCPUs (AMD EPYC).", "Our DFT code, r²SCAN single point with band energies (8 atoms, 75 k-points, bands at 4 k-points): 10 s on 4 vCPUs (AMD EPYC).", "Our DFT code, r²SCAN DFPT Γ-point phonons, permittivity and Born charges with their ground state (8 atoms, 75 k-points, 6×6×6 k-mesh for the density and further k-points of its own for the field's response): 44 s on 16 vCPUs (AMD EPYC).", "pydefect, finite-size charge corrections, 16 runs: 2 to 4 s each on 4 vCPUs (AMD EPYC), summing to 40 s.", "Its runs, timed or not, include those on the perfect crystal, and the semilocal search for the defect's structures."]}}